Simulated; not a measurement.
{"formula": "Zr2IrSi", "space_group": "P2_1/m", "property": "Mössbauer parameters", "of": {"nucleus": "193Ir"}, "method": {"name": "r²SCAN", "program": "dft", "known_error": "These runs use's own PAW data, which differ from the ground state's."}, "notes": ["Spin–orbit coupling is left out, which can move the gradients at and beside Ir. In our tests it moved some heavy elements' by next to nothing, and Bi's in Bi₂Se₃ by over half."], "values": {"sites": {"Ir": {"isomer_shift_mm_per_s": 2.08, "quadrupole_splitting_mm_per_s": 2.19, "Vzz_1e21_V_per_m2": 13.9, "asymmetry": 0.32, "Vzz_axis": "at 88° to its shortest bond (to Si)"}}}, "structure": {"cell": {"a": 5.417, "b": 3.917, "c": 7.547, "beta": 110.63}, "sites": [["Zr", "2e", 0.1991, 0.25, 0.4166], ["Zr", "2e", 0.7298, 0.25, 0.935], ["Ir", "2e", 0.1366, 0.25, 0.7881], ["Si", "2e", 0.6265, 0.25, 0.2901]], "relaxed_in": "r²SCAN", "starting_structure": "a calculated one from the Alexandria database"}, "ground_state": {"method": "r²SCAN", "program": "dft", "energy_above_hull_meV_per_atom": 67, "magnetic_order": "none"}, "notes_on_the_results": {"notes": ["The parameters are for atoms at rest. Velocities are for the γ ray of 73 keV. The splitting has the sign of eQVzz, for the ground level's tabulated quadrupole moment Q of +751 mb (Stone, IAEA, INDC(NDS)-0833, 2021).", "By Löwdin's projections in the DFT code, Ir's d orbitals hold 7.95 electrons, and dxy + dx²−y² − (dxz + dyz)/2 − dz² is −0.06, with z along the axis of Vzz. These counts move charge from anions to cations, so they compare only between sites with like neighbours, and to about 0.03 electron. A positive imbalance makes Vzz more positive, but uneven p orbitals, which aren't counted, often outweigh it.", "The isomer shift is against Ir metal, from the density at the nucleus by a straight line that is fitted to the measured shifts of 7 sites. So few sites make the known error itself unsure, and five of them are complex ions, which we calculated in salts of our own choice."]}, "run_times": {"this_property": ["r²SCAN single point with electric field gradients (8 atoms, 2,640 k-points): 59 s on 16 vCPUs (Intel Xeon).", "r²SCAN single point with electric field gradients on a coarser k-mesh as a check (8 atoms, 1,200 k-points): 1.7 min on 4 vCPUs (Intel Xeon).", "r²SCAN single point (8 atoms, 630 k-points): 10 s on 16 vCPUs (AMD EPYC).", "Together these used 25 vCPU-minutes."]}}